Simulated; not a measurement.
{"formula": "LaAl4", "space_group": "Imma", "property": "relaxed structure and formation energy", "method": {"name": "r²SCAN", "program": "dft", "known_error": "On alloys and other crystals with few anions or none in our tests, it missed measured formation enthalpies by 0.05 eV per atom and volumes by 1.5% on average. Its competing phases and elements may have used any of our builds. Put on one zero, their energies agreed within 0.13 meV per atom in nine of ten, but about one magnetic run in fifty ended in another state."}, "notes": ["A learned potential took the relaxation's first steps, and DFT finished it. No distortion of lower symmetry was looked for, except any that an order of spins or orbitals brings, so the crystal may be unstable against one.", "The hull is built from a list of measured and predicted phases of these elements, in the same method. Most of those were relaxed by a learned potential and then loosely by DFT, which in a few left the potential's cell as it was.", "The states at the Fermi level are averaged over about 0.1 eV.", "A label such as Al1 counts that element's sites, in the structure's order.", "The formation energy is relative to double hcp La and fcc Al."], "structure": {"cell": {"a": 4.485, "b": 6.694, "c": 13.903}, "sites": [["La", "4e", 0, 0.25, 0.3831], ["Al", "4a", 0, 0, 0], ["Al", "4e", 0, 0.25, 0.615], ["Al", "8h", 0, 0.0517, 0.8027]], "relaxed_in": "r²SCAN", "before_relaxation": {"source": "a guess, made by putting other elements into a structure that a learned potential had relaxed, and scaling its cell", "space_group": "Imma", "cell": {"a": 4.495, "b": 6.466, "c": 14.159}, "sites": [["La", "4e", 0, 0.25, 0.3851], ["Al", "4a", 0, 0, 0], ["Al", "4e", 0, 0.25, 0.6096], ["Al", "8h", 0, 0.0349, 0.8026]]}}, "values": {"formation_energy_eV_per_atom": -0.344, "energy_above_hull_meV_per_atom": 43, "cohesive_energy_eV_per_atom": 4.0, "band_gap_eV": 0.0, "states_at_fermi_level_per_eV_per_atom": 0.3, "unenhanced_sommerfeld_coefficient_mJ_per_K2_per_mol_of_atoms": 0.71, "density_g_per_cm3": 3.93, "volume_Å3_per_atom": 20.87, "magnetic_order": "none", "dimensions_of_bonding": 3, "is_polar": false, "nearest_neighbours_Å": {"Al–Al": 2.65, "La–Al": 3.22}, "neighbours": {"La": "13 Al at 3.22 to 3.35 Å", "Al1": "6 Al (2 at 2.77 and 4 at 3.22 Å, the nearest two 180° apart) and 4 La at 3.24 Å", "Al2": "10 Al (4 at 2.85, 2 at 2.93 and 4 at 3.22 Å) and 3 La (1 at 3.22 and 2 at 3.35 Å)", "Al3": "7 Al at 2.65 to 2.93 Å and 3 La (2 at 3.22 and 1 at 3.28 Å)"}, "lowest_mixture_of_other_formulas": [{"formula": "La3Al11", "space_group": "Immm", "share_of_atoms": 0.933, "formation_energy_eV_per_atom": -0.414, "structure_is_from": "the Materials Project"}, {"formula": "Al", "share_of_atoms": 0.067}], "energy_above_that_mixture_meV_per_atom": 43}, "measured": ["Measured on LaAl4 (rhombic): density 4.167 g/cm³ (X-ray density).", "Measured on LaAl4 (tetragonal, I4/mmm): density 4.08 g/cm³ (X-ray density).", "Measured on Al4La (β'): formation enthalpy -176 kJ/mol.", "Measured on LaAl4 (phase not stated): formation enthalpy -42.2 kcal/mol (298 K).", "Measured on Al4La (β'): formation enthalpy -176 kJ/mol, or -0.365 eV/atom."], "notes_on_the_results": {"notes": ["Another structure of this formula, one from the Materials Project in space group I4/mmm, lies 38 meV per atom below the crystal. That structure has a formation energy of −0.381 eV per atom and 21.2 Å³ per atom, and is listed with 5 atoms in its primitive cell. On its own mesh of k-points, that structure's gap is zero in r²SCAN.", "No lower state came from starting with parallel or opposed spins.", "Its electrons could fill whole bands, but these overlap the next by at least 0.80 eV."]}, "run_times": {"relaxation_and_ground_state": ["The learned potential PET-MAD, first guess at the structure, which DFT may not use (10 atoms): 12 s on 4 vCPUs (AMD EPYC).", "r²SCAN single point, 7 runs (10 atoms): from 11 s (160 k-points, light settings) to 30 s (160 k-points, spin-polarised, light settings) on 4 vCPUs (Intel Xeon), summing to 2.2 min.", "r²SCAN single point, 4 runs (20 atoms, spin-polarised, light settings): from 7 s to 12 s (both of those: 120 k-points) on 16 vCPUs, summing to 38 s.", "r²SCAN relaxation (10 atoms, 192 k-points, 6 steps): 10 s on 16 vCPUs (Intel Xeon).", "r²SCAN single point with band energies (10 atoms, 240 k-points, bands at 171 k-points): 10 s on 16 vCPUs (Intel Xeon).", "Together these used 25 vCPU-minutes."]}}